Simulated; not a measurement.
{"series": "Responses to fields and strains: AlN with n Ca on cation sites and n Zr on cation sites, in a cell of 48 formula units, as a film at +1% strain", "what_changes": "the number n", "about": "These values are gathered from the members' own records, and the series may have further members that aren't given here. A pair of members is compared in the methods that have both. The methods disagree on it if two put it in opposite orders, each by more than any stated margin, and it's otherwise too close to tell if one is within that margin. Signs are counted likewise. A percentage is null where the mean size is within the margin. Agreement between methods doesn't show that they're right.", "quantities": [{"quantity": "the wurtzite phase's static permittivity along c", "methods_and_checks": ["DFT, for one domain at 0 K, from structures that the learned potential PET-MAD proposed. Each functional has its own relaxations. Against measurements, the static permittivity of stress-free cells in r²SCAN+rVV10 had errors of −35 to +15% (9 values) in AlN and its alloys."], "members": [{"member": "n = 0 (Al48N48)", "r²SCAN+rVV10": 9.34, "r²SCAN": 9.35, "PBEsol": 10.02, "LDA": 9.75}, {"member": "n = 4 (Al40Ca4Zr4N48)", "r²SCAN+rVV10": 11.61, "r²SCAN": 11.64, "PBEsol": 12.5, "LDA": 12.23}, {"member": "n = 8 (Al32Ca8Zr8N48)", "r²SCAN+rVV10": 13.71, "r²SCAN": 14.03, "PBEsol": 14.61, "LDA": 14.22}], "agreement": {"margin": 0.05, "all methods": {"on_each_member's_sign": {"agree": 3, "disagree": 0}, "on_each_pair's_order": {"agree": 3, "disagree": 0}}, "r²SCAN against r²SCAN+rVV10": {"on_each_member's_sign": {"agree": 3, "disagree": 0}, "on_each_pair's_order": {"agree": 3, "disagree": 0}, "mean_difference": 0.12, "mean_absolute_difference_as_percent_of_the_mean_size": 1.0, "mean_absolute_difference_in_changes_between_members_as_percent_of_their_mean_size": 7.1}, "PBEsol against r²SCAN+rVV10": {"on_each_member's_sign": {"agree": 3, "disagree": 0}, "on_each_pair's_order": {"agree": 3, "disagree": 0}, "mean_difference": 0.823, "mean_absolute_difference_as_percent_of_the_mean_size": 7.1, "mean_absolute_difference_in_changes_between_members_as_percent_of_their_mean_size": 5.0}, "LDA against r²SCAN+rVV10": {"on_each_member's_sign": {"agree": 3, "disagree": 0}, "on_each_pair's_order": {"agree": 3, "disagree": 0}, "mean_difference": 0.513, "mean_absolute_difference_as_percent_of_the_mean_size": 4.4, "mean_absolute_difference_in_changes_between_members_as_percent_of_their_mean_size": 4.8}}}, {"quantity": "the wurtzite phase's e33, in C/m²", "methods_and_checks": ["DFT, for one domain at 0 K, from structures that the learned potential PET-MAD proposed. Each functional has its own relaxations. Against measurements, the constants e of stress-free cells in r²SCAN+rVV10 had errors of −13 to +24% (14 values) in AlN and its alloys."], "members": [{"member": "n = 0 (Al48N48)", "r²SCAN+rVV10": 1.69, "r²SCAN": 1.65, "PBEsol": 1.78, "LDA": 1.84}, {"member": "n = 4 (Al40Ca4Zr4N48)", "r²SCAN+rVV10": 1.97, "r²SCAN": 1.92, "PBEsol": 2.11, "LDA": 2.21}, {"member": "n = 8 (Al32Ca8Zr8N48)", "r²SCAN+rVV10": 2.01, "r²SCAN": 1.88, "PBEsol": 2.17, "LDA": 2.34}], "agreement": {"margin": 0.015, "all methods": {"on_each_member's_sign": {"agree": 3, "disagree": 0}, "on_each_pair's_order": {"agree": 2, "disagree": 1}}, "r²SCAN against r²SCAN+rVV10": {"on_each_member's_sign": {"agree": 3, "disagree": 0}, "on_each_pair's_order": {"agree": 2, "disagree": 1}, "mean_difference": -0.0733, "mean_absolute_difference_as_percent_of_the_mean_size": 3.9, "mean_absolute_difference_in_changes_between_members_as_percent_of_their_mean_size": 28.1}, "PBEsol against r²SCAN+rVV10": {"on_each_member's_sign": {"agree": 3, "disagree": 0}, "on_each_pair's_order": {"agree": 3, "disagree": 0}, "mean_difference": 0.13, "mean_absolute_difference_as_percent_of_the_mean_size": 6.9, "mean_absolute_difference_in_changes_between_members_as_percent_of_their_mean_size": 21.9}, "LDA against r²SCAN+rVV10": {"on_each_member's_sign": {"agree": 3, "disagree": 0}, "on_each_pair's_order": {"agree": 3, "disagree": 0}, "mean_difference": 0.24, "mean_absolute_difference_as_percent_of_the_mean_size": 12.7, "mean_absolute_difference_in_changes_between_members_as_percent_of_their_mean_size": 56.2}}}, {"quantity": "the wurtzite phase's d33 with its plane clamped, in pm/V", "methods_and_checks": ["DFT, for one domain at 0 K, from structures that the learned potential PET-MAD proposed. Each functional has its own relaxations. Against measurements, the constants d of stress-free cells in r²SCAN+rVV10 had errors of −22 to +28% (9 values) in AlN and its alloys."], "members": [{"member": "n = 0 (Al48N48)", "r²SCAN+rVV10": 4.78, "r²SCAN": 4.65, "PBEsol": 5.5, "LDA": 5.43}, {"member": "n = 4 (Al40Ca4Zr4N48)", "r²SCAN+rVV10": 7.43, "r²SCAN": 7.19, "PBEsol": 8.78, "LDA": 8.85}, {"member": "n = 8 (Al32Ca8Zr8N48)", "r²SCAN+rVV10": 9.92, "r²SCAN": 9.24, "PBEsol": 11.91, "LDA": 12.47}], "agreement": {"margin": 0.05, "all methods": {"on_each_member's_sign": {"agree": 3, "disagree": 0}, "on_each_pair's_order": {"agree": 3, "disagree": 0}}, "r²SCAN against r²SCAN+rVV10": {"on_each_member's_sign": {"agree": 3, "disagree": 0}, "on_each_pair's_order": {"agree": 3, "disagree": 0}, "mean_difference": -0.35, "mean_absolute_difference_as_percent_of_the_mean_size": 4.7, "mean_absolute_difference_in_changes_between_members_as_percent_of_their_mean_size": 10.7}, "PBEsol against r²SCAN+rVV10": {"on_each_member's_sign": {"agree": 3, "disagree": 0}, "on_each_pair's_order": {"agree": 3, "disagree": 0}, "mean_difference": 1.35, "mean_absolute_difference_as_percent_of_the_mean_size": 18.3, "mean_absolute_difference_in_changes_between_members_as_percent_of_their_mean_size": 24.7}, "LDA against r²SCAN+rVV10": {"on_each_member's_sign": {"agree": 3, "disagree": 0}, "on_each_pair's_order": {"agree": 3, "disagree": 0}, "mean_difference": 1.54, "mean_absolute_difference_as_percent_of_the_mean_size": 20.9, "mean_absolute_difference_in_changes_between_members_as_percent_of_their_mean_size": 37.0}}}, {"quantity": "the wurtzite phase's thickness coupling kt², in %", "methods_and_checks": ["DFT, for one domain at 0 K, from structures that the learned potential PET-MAD proposed. Each functional has its own relaxations. Against measurements, the coupling of stress-free cells in r²SCAN+rVV10 had errors of −4 to +94% (7 values) in AlN and its alloys."], "members": [{"member": "n = 0 (Al48N48)", "r²SCAN+rVV10": 8.9, "r²SCAN": 8.5, "PBEsol": 10.0, "LDA": 10.4}, {"member": "n = 4 (Al40Ca4Zr4N48)", "r²SCAN+rVV10": 12.5, "r²SCAN": 11.8, "PBEsol": 14.3, "LDA": 15.3}, {"member": "n = 8 (Al32Ca8Zr8N48)", "r²SCAN+rVV10": 14.1, "r²SCAN": 12.2, "PBEsol": 16.7, "LDA": 18.8}], "agreement": {"margin": 0.15, "all methods": {"on_each_member's_sign": {"agree": 3, "disagree": 0}, "on_each_pair's_order": {"agree": 3, "disagree": 0}}, "r²SCAN against r²SCAN+rVV10": {"on_each_member's_sign": {"agree": 3, "disagree": 0}, "on_each_pair's_order": {"agree": 3, "disagree": 0}, "mean_difference": -1.0, "mean_absolute_difference_as_percent_of_the_mean_size": 8.5, "mean_absolute_difference_in_changes_between_members_as_percent_of_their_mean_size": 28.8}, "PBEsol against r²SCAN+rVV10": {"on_each_member's_sign": {"agree": 3, "disagree": 0}, "on_each_pair's_order": {"agree": 3, "disagree": 0}, "mean_difference": 1.83, "mean_absolute_difference_as_percent_of_the_mean_size": 15.5, "mean_absolute_difference_in_changes_between_members_as_percent_of_their_mean_size": 28.8}, "LDA against r²SCAN+rVV10": {"on_each_member's_sign": {"agree": 3, "disagree": 0}, "on_each_pair's_order": {"agree": 3, "disagree": 0}, "mean_difference": 3.0, "mean_absolute_difference_as_percent_of_the_mean_size": 25.4, "mean_absolute_difference_in_changes_between_members_as_percent_of_their_mean_size": 61.5}}}, {"quantity": "the wurtzite phase's C33, in GPa", "methods_and_checks": ["DFT, for one domain at 0 K, from structures that the learned potential PET-MAD proposed. Each functional has its own relaxations. Against measurements, the stiffness of stress-free cells in r²SCAN+rVV10 had errors of −16 to +14% (19 values) in AlN and its alloys."], "members": [{"member": "n = 0 (Al48N48)", "r²SCAN+rVV10": 355.0, "r²SCAN": 355.0, "PBEsol": 325.0, "LDA": 340.0}, {"member": "n = 4 (Al40Ca4Zr4N48)", "r²SCAN+rVV10": 266.0, "r²SCAN": 266.0, "PBEsol": 240.0, "LDA": 249.0}, {"member": "n = 8 (Al32Ca8Zr8N48)", "r²SCAN+rVV10": 203.0, "r²SCAN": 203.0, "PBEsol": 183.0, "LDA": 188.0}], "agreement": {"margin": 1.5, "all methods": {"on_each_member's_sign": {"agree": 3, "disagree": 0}, "on_each_pair's_order": {"agree": 3, "disagree": 0}}, "r²SCAN against r²SCAN+rVV10": {"on_each_member's_sign": {"agree": 3, "disagree": 0}, "on_each_pair's_order": {"agree": 3, "disagree": 0}, "mean_difference": 0.0, "mean_absolute_difference_as_percent_of_the_mean_size": 0.0, "mean_absolute_difference_in_changes_between_members_as_percent_of_their_mean_size": 0.0}, "PBEsol against r²SCAN+rVV10": {"on_each_member's_sign": {"agree": 3, "disagree": 0}, "on_each_pair's_order": {"agree": 3, "disagree": 0}, "mean_difference": -25.3, "mean_absolute_difference_as_percent_of_the_mean_size": 9.2, "mean_absolute_difference_in_changes_between_members_as_percent_of_their_mean_size": 6.6}, "LDA against r²SCAN+rVV10": {"on_each_member's_sign": {"agree": 3, "disagree": 0}, "on_each_pair's_order": {"agree": 3, "disagree": 0}, "mean_difference": -15.7, "mean_absolute_difference_as_percent_of_the_mean_size": 5.7, "mean_absolute_difference_in_changes_between_members_as_percent_of_their_mean_size": 1.3}}}]}